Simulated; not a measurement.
{"formula": "CH4EuNaO7P2", "space_group": "P2_1/c", "property": "refractive index and optical absorption", "method": {"name": "r²SCAN+rVV10 by independent particles, moved to HSE06's gap, without excitons, local fields, phonons or spin–orbit coupling", "program": "dft", "known_error": "We have no test on magnets, and in our tests on 54 other crystals with direct gaps over 1.2 eV, it missed the refractive index measured below the gap by 3% on average."}, "notes": ["Spin–orbit coupling, which is left out, splits a partly filled f shell, and may change the gap and this spectrum markedly.", "The onsets share the error of HSE06's gap. We have no test on trivalent europium, whose empty 4f level may set the gap, and in our tests on three chalcogenides of divalent europium, whose gaps start from 4f levels, HSE06 was 1 to 1.5 eV narrower than the measured gap.", "Coordinates of k are in the reciprocal axes of the conventional cell.", "The remaining notes are on the crystal's structure and ground state.", "r²SCAN puts Eu's filled 4f levels too high, which narrows the gap of a compound of divalent Eu or closes it, and its volume can be 5% too small. It also binds trivalent Eu too weakly, by about 0.6 eV for each Eu atom beyond its usual error, in our test against measurement.", "Beside the open 4f shell of trivalent Ce, Eu or Yb, the gap in r²SCAN+rVV10 usually opens at the 4f levels, and was 4 to 8 times too narrow in our tests on five oxides.", "r²SCAN+rVV10 can choose the wrong magnetic order, or give one to a crystal that really has none."], "caution": "The crystal's structure or ground state is in some doubt; see the notes after the results.", "structure": {"cell": {"a": 6.665, "b": 14.862, "c": 6.661, "beta": 90.67}, "sites": [["Na", "4e", 0.1909, 0.0311, 0.1328], ["Eu", "4e", 0.3248, 0.5971, 0.1035], ["H", "4e", 0.0019, 0.1907, 0.2552], ["H", "4e", 0.1319, 0.7109, 0.433], ["H", "4e", 0.1884, 0.2069, 0.8929], ["H", "4e", 0.32, 0.2462, 0.6813], ["C", "4e", 0.2947, 0.1876, 0.7766], ["P", "4e", 0.1772, 0.1001, 0.6308], ["P", "4e", 0.4662, 0.6599, 0.6066], ["O", "4e", 0.0046, 0.6408, 0.9726], ["O", "4e", 0.0626, 0.6626, 0.36], ["O", "4e", 0.1314, 0.0209, 0.7714], ["O", "4e", 0.3265, 0.0627, 0.4746], ["O", "4e", 0.3523, 0.5987, 0.7482], ["O", "4e", 0.3605, 0.7498, 0.0701], ["O", "4e", 0.4915, 0.1126, 0.0929]], "relaxed_in": "r²SCAN+rVV10", "starting_structure": "a measured one from the Crystallography Open Database"}, "values": {"refractive_index_at_long_wavelengths": 1.69, "electronic_permittivity": 2.85, "refractive_index_at_589_nm": 1.73, "refractive_index_at_589_nm_by_polarisation": {"at 24° from a": 1.68, "at 24° from c": 1.71, "along b": 1.8}, "birefringence_at_long_wavelengths": 0.083, "birefringence_at_589_nm": 0.124, "abbe_number": 16, "onset_of_direct_absorption_at_1_per_μm_eV": 3.2, "onset_above_band_gap_eV": 0.0, "onset_of_direct_absorption_at_10_per_μm_eV": 3.21, "direct_absorption_at_589_nm_per_μm": 0, "efficiency_of_an_ideal_solar_cell_0.5_μm_thick_by_direct_absorption_percent": 2.8}, "ground_state": {"method": "r²SCAN+rVV10", "program": "dft", "energy_above_hull_meV_per_atom": 64, "magnetic_order": "ferromagnetic", "kind_of_order_is_decided_in_this_method": false}, "notes_on_the_results": {"notes": ["Every transition is moved up by 2.52 eV, which makes the least direct gap 3.20 eV, as in HSE06. That is also its band gap.", "The transition across r²SCAN+rVV10's least direct gap, at a point near k = (0.5, 0, −0.25), is weak: its Kane energy 2|p|²/m is 0.01 eV, as a mean over polarisations. Several states lie at each end, and the Kane energy is summed over those at one end. No transition at that point up to 3.0 eV higher has a mean Kane energy of 1 eV. But absorption is strong just above that gap, so the transition across the least direct gap doesn't describe the edge.", "The polarisations' onsets lie close together: their spread, from where one reaches 1 per μm to where all do, is 0.01 eV.", "Up to 10 eV, the mean ε₂, smoothed by 0.1 eV, has peaks of 1.4 at 3.3 eV and 0.75 at 3.9 eV.", "Sunlight (AM1.5G) offers 1.1 mA/cm² above the band gap of 3.20 eV, of which a film 500 nm thick on a mirror, with no reflection at its front, absorbs 1.1. With only the radiative loss of a perfect absorber with that gap, a film's efficiency would be 2.8%. That is as uncertain as the absorption near the edge.", "The shift exceeds the gap that it corrects, so the strength of the absorption near the edge is uncertain. Where that absorption is strong, the index is uncertain too, even at long wavelengths. In a magnet one shift for all transitions is crude, and those within an ion's own shell, which colour many such crystals, are missing. Local fields, which are strong in a molecule or a molecular ion, would lower the index most along its bonds, and can halve the birefringence, though they hardly changed a carbonate's. r²SCAN+rVV10 misplaces the f levels of Eu, so the transitions from or to them are unreliable.", "The remaining notes are on the crystal's structure and ground state.", "Its Eu has a moment of about 6 μB, which marks it as trivalent, or nearly so. The real trivalent ion has no moment in its ground state, since its orbital moment, which is left out here, cancels its spin. r²SCAN+rVV10 also puts its one empty majority-spin 4f level at or just above the Fermi level, which closes any real gap or makes it far too narrow.", "The magnetic order is undecided, since the lowest states are too close to rank with confidence.", "The gap depends on the order: in r²SCAN+rVV10 and on the same k-points, another state, with opposed spins and no net moment, has a gap that is 0.05 eV wider."]}, "run_times": {"this_property": ["HSE06 single point with band energies (64 atoms, 16 k-points, bands at 8 k-points, spin-polarised): 2.5 min on 32 vCPUs (AMD EPYC).", "r²SCAN+rVV10 single point with independent-particle optics (64 atoms, 64 k-points, 390 bands, k·p interpolation between the k-points, spin-polarised): 4.3 min on 16 vCPUs (AMD EPYC).", "r²SCAN+rVV10 single point with independent-particle optics (64 atoms, 64 k-points, 1 k-point for the optics, 125 empty bands, spin-polarised): 6.5 min on 16 vCPUs (AMD EPYC).", "Together these used 4.2 vCPU-hours."]}}